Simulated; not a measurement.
{"formula": "MgSnAsP", "space_group": "I2_12_12_1", "property": "Raman spectrum", "method": {"name": "harmonic modes at Γ, from force constants by displacements in r²SCAN+rVV10, and Born charges and Raman tensors by perturbation theory in r²SCAN, with Placzek's formula for a powder's areas at 532 nm and 300 K, off resonance", "program": "The DFT code, with our own scripts for the modes, their symmetries and their areas", "known_error": "In our tests on 40 insulators, half of 110 measured Raman lines were met within 1.4%, and nine in ten within 7%; the line of largest area was the one that is measured strongest in 8 of 10 crystals (whose spectra we took from memory), and no efficiency was set against a measured one."}, "notes": ["Strongest means of largest area. Widths aren't calculated, and a narrow line may stand taller.", "Only a few kinds of bond are examined in naming a mode's motion, so it may also stretch others.", "The values leave out spin–orbit coupling.", "The remaining notes are on the crystal's structure and ground state.", "The gap in r²SCAN+rVV10 is typically 20 to 30% too narrow, by our tests."], "caution": "Some of these results are doubtful; see the notes after them.", "structure": {"cell": {"a": 5.934, "b": 6.011, "c": 11.674}, "sites": [["Mg", "4c", 0, 0.25, 0.1169], ["Sn", "4c", 0, 0.25, 0.6235], ["As", "4a", 0.7562, 0, 0.25], ["P", "4b", 0.25, 0.9916, 0]], "relaxed_in": "r²SCAN+rVV10", "starting_structure": "a calculated one from the Open Quantum Materials Database"}, "values": {"lines_allowed_by_symmetry": 21, "strongest_line_cm-1": 202, "strongest_line_percent_of_area": 25, "strongest_line_efficiency_1e-9_per_cm_per_sr": 2000, "total_efficiency_1e-9_per_cm_per_sr": 7900, "lines": [{"frequency_cm-1": 77, "symmetry": "B2", "area_percent_of_strongest": 1, "kinetic_energy_and_motion": "Sn 54%, As 21%"}, {"frequency_cm-1": 77, "symmetry": "B3", "area_percent_of_strongest": 3, "kinetic_energy_and_motion": "Sn 53%, As 19%, P 16%"}, {"frequency_cm-1": 99, "symmetry": "B1", "area_percent_of_strongest": 17, "kinetic_energy_and_motion": "As 42%, Sn 26%, Mg 24%"}, {"frequency_cm-1": 100, "symmetry": "B2", "area_percent_of_strongest": 44, "kinetic_energy_and_motion": "As 62%, Sn 23%"}, {"frequency_cm-1": 103, "symmetry": "A", "area_percent_of_strongest": 23, "kinetic_energy_and_motion": "Sn 52%, As 28%"}, {"frequency_cm-1": 123, "symmetry": "B3", "area_percent_of_strongest": 37, "kinetic_energy_and_motion": "P 41%, Mg 32%, Sn 27%"}, {"frequency_cm-1": 202, "symmetry": "A", "area_percent_of_strongest": 100, "kinetic_energy_and_motion": "As 63%, Sn 33%"}, {"frequency_cm-1": 209, "symmetry": "B1", "area_percent_of_strongest": 18, "kinetic_energy_and_motion": "As 69%"}, {"frequency_cm-1": 210, "symmetry": "B3", "area_percent_of_strongest": 5, "kinetic_energy_and_motion": "Sn 55%, As 28%, Mg 17%"}, {"frequency_cm-1": 224, "symmetry": "B1", "area_percent_of_strongest": 14, "kinetic_energy_and_motion": "As 53%, P 31%"}, {"frequency_cm-1": 229, "symmetry": "B2", "area_percent_of_strongest": 6, "kinetic_energy_and_motion": "As 42%, Sn 38%, Mg 16%"}, {"frequency_cm-1": 233, "symmetry": "B2", "area_percent_of_strongest": 21, "kinetic_energy_and_motion": "Mg 37%, Sn 32%, As 20%"}, {"frequency_cm-1": 259, "symmetry": "A", "area_percent_of_strongest": 13, "kinetic_energy_and_motion": "Mg 51%, P 29%"}, {"frequency_cm-1": 276, "symmetry": "B3", "area_percent_of_strongest": 10, "kinetic_energy_and_motion": "Mg 75%, As 23%"}, {"frequency_cm-1": 289, "symmetry": "B2", "area_percent_of_strongest": 3, "kinetic_energy_and_motion": "Mg 74%, As 24%"}, {"frequency_cm-1": 321, "symmetry": "B3", "area_percent_of_strongest": 19, "kinetic_energy_and_motion": "P 82%; stretches Sn–P"}, {"frequency_cm-1": 321, "symmetry": "B1", "area_percent_of_strongest": 13, "kinetic_energy_and_motion": "P 75%, Mg 17%; stretches Sn–P"}, {"frequency_cm-1": 331, "symmetry": "B1", "area_percent_of_strongest": 4, "kinetic_energy_and_motion": "P 60%, Mg 33%; stretches Mg–P"}, {"frequency_cm-1": 340, "symmetry": "B3", "area_percent_of_strongest": 5, "kinetic_energy_and_motion": "Mg 51%, P 48%; stretches Mg–P"}, {"frequency_cm-1": 344, "symmetry": "A", "area_percent_of_strongest": 32, "kinetic_energy_and_motion": "P 63%, Mg 33%; stretches Mg–P"}, {"frequency_cm-1": 344, "symmetry": "B2", "area_percent_of_strongest": 5, "kinetic_energy_and_motion": "P 57%, Mg 37%; stretches Mg–P"}], "optical_modes_by_where_symmetry_allows_them": {"Raman": "4A", "Raman and infrared": "5B1 + 6B2 + 6B3"}, "mean_electronic_permittivity": 8.83}, "ground_state": {"method": "r²SCAN+rVV10", "program": "dft", "energy_above_hull_meV_per_atom": 3, "magnetic_order": "none"}, "notes_on_the_results": {"notes": ["In the vibration at 202 cm⁻¹, with the largest move of an atom taken as 0.1 Å, the first-order changes of length include +0.03 Å for Mg–P (2.54 Å long), −0.09 Å for Sn–As (2.60 Å long) and +0.04 Å for Mg–As (2.60 Å long).", "With a least direct gap of only 1.39 eV in r²SCAN+rVV10, the Raman strengths are rough, and in our test a gap of 1.2 eV gave ZnO the wrong strongest line. They grow fast as a gap narrows, so any error in the gap shows in them, and a laser of 2.33 eV that is near the real gap, or above it, gives other strengths, by resonance.", "Polar modes are given at their transverse frequencies, with only the Raman area that is scattered within about 15 cm⁻¹ of those. Their longitudinal and oblique waves scatter at other frequencies, up to 373 cm⁻¹, and are left out of the lines, the total and the shares.", "A separate calculation of its harmonic spectrum, by frozen waves, found no imaginary mode at its own wavevectors."]}, "run_times": {"this_property": ["r²SCAN+rVV10 finite-difference Γ-point phonons with their ground state (8 atoms, 135 k-points): 60 s on 16 vCPUs (AMD EPYC).", "r²SCAN DFPT permittivity and Born charges with their ground state (8 atoms, 135 k-points, 540-point k-mesh for the density and further k-points of its own for the field's response): 61 s on 16 vCPUs (AMD EPYC).", "r²SCAN DFPT Raman tensors and χ⁽²⁾ with their ground state (8 atoms, 4×4×4 k-mesh, 8×8×8 k-mesh for the density and further k-points of its own for the field's response): 5.1 min on 16 vCPUs (AMD EPYC).", "Together these used 1.9 vCPU-hours."]}}